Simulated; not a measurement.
{"series": "Exchange of hydroxide, oxide or water for HF, to give Re(VII) with n × fluoride, at a net charge of 0", "what_changes": "the number of ligands, n", "about": "These values are gathered from the members' own records, and the series may have further members that aren't given here. A pair of members is compared in the methods that have both. The methods disagree on it if two put it in opposite orders, each by more than any stated margin, and it's otherwise too close to tell if one is within that margin. Signs are counted likewise. A percentage is null where the mean size is within the margin. Agreement between methods doesn't show that they're right.", "quantities": [{"quantity": "log₁₀ K of exchange, with no outer waters", "methods_and_checks": ["Single points in def2-TZVPD and SMD water, with any CCSD(T) in a local approximation (DLPNO) and near its basis limit, on B3LYP-D4's structures and vibrations of the lowest forms that a learned potential proposed, at 25 °C. Each species' form was chosen by ωB97M-V, allowing for outer waters, and so needn't be its lowest without them, or in another method. We found too few measured constants of this sort to check it. As a rough guide, this is the check of our binding constants. Against 553 binding constants that were measured, or follow from measured constants, ωB97M-V's values with no outer waters were 9.3 powers of ten off on average (185% of their mean size), with a mean error of +9.3.", "The local approximation can err more for a metal's oxo ions than for other species. On seven such reactions it was within 0.04 eV of canonical CCSD(T) for four, and off by 1.0, 2.2 and 2.3 powers of ten for the rest, the last being for HMnO₄'s pKa with no outer waters, which it puts at −2.0 against the canonical −4.3 (about 50% off)."], "members": [{"member": "n = 1", "note": "[ReO₃(OH)(H₂O)] + HF ⇌ [ReO₃F(H₂O)₂]. Its record lists a doubt.", "ωB97M-V": 2.4, "PBE0-D3(BJ)": 1.7, "r²SCAN-D4": 3.9, "LC-ωPBE-D3(BJ)": 2.5, "CCSD(T)": 2.2}, {"member": "n = 2", "note": "[ReO₃F(H₂O)₂] + HF ⇌ [ReO₂F₂(OH)(H₂O)] + H₂O.", "ωB97M-V": -1.7, "PBE0-D3(BJ)": -2.4, "r²SCAN-D4": -1.5, "LC-ωPBE-D3(BJ)": -1.1}, {"member": "n = 3", "note": "[ReO₂F₂(OH)(H₂O)] + HF ⇌ [ReO₂F₃(H₂O)] + H₂O.", "ωB97M-V": 0.6, "PBE0-D3(BJ)": 0.0, "r²SCAN-D4": 0.8, "LC-ωPBE-D3(BJ)": 1.0, "CCSD(T)": 0.1}, {"member": "n = 4", "note": "[ReO₂F₃(H₂O)] + HF ⇌ [ReO₂F₃(HF)] + H₂O.", "ωB97M-V": -7.8, "PBE0-D3(BJ)": -8.0, "r²SCAN-D4": -7.7, "LC-ωPBE-D3(BJ)": -8.3, "CCSD(T)": -8.5}, {"member": "n = 5", "note": "[ReO₂F₃(HF)] + HF ⇌ [ReOF₅(H₂O)]. Its record lists a doubt.", "ωB97M-V": -14.5, "PBE0-D3(BJ)": -15.1, "r²SCAN-D4": -10.5, "LC-ωPBE-D3(BJ)": -14.6}]}, {"quantity": "the product's shortest bond from the centre to that ligand, in Å", "methods_and_checks": ["B3LYP-D4 in C-PCM water, with no outer waters. Each species' form was chosen by ωB97M-V, allowing for outer waters, and so needn't be its lowest without them, or in another method."], "members": [{"member": "n = 1", "note": "In [ReO₃F(H₂O)₂].", "B3LYP-D4": 1.957}, {"member": "n = 2", "note": "In [ReO₂F₂(OH)(H₂O)].", "B3LYP-D4": 1.907}, {"member": "n = 3", "note": "In [ReO₂F₃(H₂O)].", "B3LYP-D4": 1.882}, {"member": "n = 4", "note": "In [ReO₂F₃(HF)].", "B3LYP-D4": 1.875}, {"member": "n = 5", "note": "In [ReOF₅(H₂O)].", "B3LYP-D4": 1.894}]}]}